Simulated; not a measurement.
{"material": "amorphous Hf₄₇Al₃₃Si₂₀ oxide", "family": "amorphous high-κ oxides", "design": {"base": "Hf", "second": "Si", "second_percent": 20, "third": "Al", "third_percent": 33, "fourth": null, "fourth_percent": 0, "nitrogen": 0}, "nominal_atomic_percent": {"Al": 11.64, "Hf": 16.58, "O": 64.73, "Si": 7.05}, "method": "One cell of this glass, which learned potentials quenched from the melt and DFT then relaxed. One cell's values scatter about the glass's. Springs kept the hot anions from pairing. So fast a quench leaves more disorder than a real glass has, and the composition may really crystallise or unmix. VASP then calculated the cells in r²SCAN+rVV10 at one k-point, without spin. A cell counts as relaxed if no force is over 0.15 eV/Å. A learned potential proposes how the ions follow a strain or a field, and directions in which it slides are pinned. That can leave one cell's modulus a fifth too high. The moduli are Voigt's averages, an upper bound. Neighbours are counted within 1.32 times the cation's usual distance to its three nearest anions, and their means are over the cations. The mean bond length averages each kind of bond's median. The formation energy is from the elements' crystals and molecules, whose runs had their own cutoff and k-meshes, with no correction. The electrons' responses are plain r²SCAN's. The spectrum is of independent electrons on a finer mesh, with the empty bands raised by HSE06's shift. Tauc's line is fitted where α is 30,000 to 200,000 per cm, and no gap is given where it ends well below the cells' lowest transitions. The index is at 633 nm, from ε∞ in a finite field, with that spectrum's dispersion.", "check_against_measurements": {"summary": "Against measurements on dense films and bulk glasses of oxides and oxynitrides, this method's mean error, and its root-mean-square error in a change, were: density 1% low and 5% (45 cases); Young's modulus 18% low and 21% (29 cases); index 1% high and 3% (34 cases); dielectric constant κ 3% low and 37% (76 cases); Tauc gap 13% low and 23% (31 cases, and 1 with no value). Over amorphous materials of all sorts, they were 1% high and 2% for 50 bond lengths, and 1% high and 13% for 53 coordination numbers. No formation energy or thermal conductivity was compared.", "properties": {"density": {"bar": "met", "least_change_taken_as_resolved": "12%"}, "Young's modulus": {"bar": "missed, with an error in a change of 21% (23% among films), against a bar of 11% and 64% for predicting no change", "least_change_taken_as_resolved": "26%"}, "refractive index": {"bar": "missed, with an error in a change of 4.1% among films, against a bar of 3.5% and 19% for predicting no change", "least_change_taken_as_resolved": "7%"}, "dielectric constant κ": {"bar": "missed, with an error in a change of 37% (45% among films), against a bar of 15% and 90% for predicting no change", "least_change_taken_as_resolved": "57%"}, "Tauc gap": {"bar": "missed, with an error in a change of 23%, against a bar of 9% and 39% for predicting no change", "least_change_taken_as_resolved": "26%"}, "mean bond length": {"bar": "missed, with an error in a change of 2.7% among films, against a bar of 2% and 22% for predicting no change", "least_change_taken_as_resolved": "4%"}, "mean coordination number": {"bar": "missed, with an error in a change of 13% (15% among films), against a bar of 10% and 69% for predicting no change", "least_change_taken_as_resolved": "17%"}}}, "atoms_in_the_cell": {"Al": 12, "Hf": 17, "O": 66, "Si": 7}, "density_g_per_cm3": 6.082, "youngs_modulus_gpa": 131.907, "mean_coordination": 5.333, "mean_bond_length_angstrom": 1.954, "formation_energy_ev_per_atom": -3.403, "bulk_modulus_gpa": 109.905, "shear_modulus_gpa": 50.735, "failures": [], "structure_from_the_learned_potential": {"cubic_cell_side_angstrom": 10.811, "positions_angstrom": {"Al": [[5.439, 1.538, 10.015], [8.464, 10.764, 2.976], [9.544, 5.689, 7.998], [0.763, 9.041, 3.011], [4.223, 6.31, 7.511], [1.091, 2.297, 9.14], [8.183, 9.538, 0.286], [5.234, 3.389, 1.482], [6.664, 2.357, 7.86], [0.044, 8.056, 0.165], [9.883, 2.728, 6.908], [8.183, 5.256, 5.398]], "Hf": [[4.77, 8.4, 9.624], [10.658, 1.457, 4.198], [3.07, 6.968, 4.713], [5.914, 8.17, 5.899], [0.122, 5.747, 2.965], [6.745, 2.19, 4.276], [10.35, 4.41, 0.307], [0.619, 0.698, 0.966], [7.768, 4.679, 2.4], [8.392, 7.798, 3.624], [1.393, 4.39, 6.084], [8.294, 10.754, 6.136], [8.152, 8.222, 8.573], [6.613, 4.998, 9.925], [1.248, 7.401, 7.63], [2.211, 9.798, 5.467], [5.384, 7.059, 1.839]], "O": [[8.841, 10.407, 8.18], [6.061, 10.332, 5.267], [5.809, 5.04, 1.526], [9.135, 5.774, 3.969], [4.895, 2.184, 4.881], [4.023, 6.45, 3.038], [4.854, 6.422, 5.786], [0.4, 9.385, 1.304], [5.555, 3.175, 10.599], [5.428, 6.712, 10.555], [8.933, 4.429, 6.759], [0.069, 6.415, 0.95], [3.688, 2.922, 2.009], [9.733, 4.146, 2.286], [6.952, 3.918, 8.379], [2.652, 5.948, 6.676], [10.047, 1.026, 6.182], [3.235, 7.373, 8.618], [7.235, 4.131, 4.448], [2.583, 3.344, 4.315], [8.232, 9.298, 1.988], [3.935, 8.782, 5.583], [1.473, 4.454, 1.981], [8.598, 1.368, 4.21], [0.678, 10.393, 4.179], [2.325, 8.543, 3.571], [0.339, 2.556, 10.76], [7.916, 6.236, 8.801], [7.535, 8.994, 6.816], [2.564, 0.993, 5.544], [7.281, 1.741, 6.377], [1.336, 7.983, 5.783], [0.264, 5.69, 6.978], [5.017, 0.541, 0.514], [1.465, 5.67, 4.397], [3.496, 9.985, 9.405], [10.424, 5.041, 9.345], [1.694, 9.706, 7.484], [8.236, 4.55, 0.307], [1.12, 0.493, 9.571], [7.42, 6.706, 2.225], [9.304, 2.146, 8.566], [4.509, 4.81, 8.443], [9.243, 8.358, 10.374], [7.508, 6.916, 5.333], [0.706, 3.013, 7.573], [7.009, 1.182, 9.207], [1.248, 1.943, 2.626], [9.949, 7.536, 7.919], [6.82, 9.144, 9.983], [2.713, 2.939, 9.306], [4.303, 10.46, 2.992], [8.704, 9.668, 4.449], [3.26, 3.287, 6.685], [6.715, 0.361, 2.977], [10.404, 7.754, 3.264], [2.499, 0.071, 1.159], [4.914, 2.078, 8.297], [4.438, 8.822, 0.95], [1.134, 8.571, 9.642], [5.639, 7.654, 7.897], [8.996, 0.304, 10.703], [10.741, 3.265, 5.135], [6.69, 2.869, 2.36], [9.936, 0.711, 2.34], [6.068, 8.487, 3.543]], "Si": [[2.272, 3.225, 2.647], [1.914, 9.937, 9.077], [5.717, 10.102, 3.692], [4.013, 10.397, 1.359], [8.652, 0.83, 9.21], [3.397, 2.319, 5.328], [3.838, 3.349, 8.267]]}}, "structure_relaxed_by_dft": {"cubic_cell_side_angstrom": 10.797, "positions_angstrom": {"Al": [[5.449, 1.52, 10.005], [8.452, 10.74, 2.98], [9.527, 5.688, 7.982], [0.756, 9.029, 3.003], [4.222, 6.304, 7.516], [1.074, 2.293, 9.124], [8.178, 9.524, 0.29], [5.237, 3.37, 1.481], [6.669, 2.355, 7.851], [0.041, 8.045, 0.167], [9.875, 2.737, 6.889], [8.167, 5.244, 5.391]], "Hf": [[4.763, 8.397, 9.618], [10.648, 1.46, 4.195], [3.064, 6.96, 4.714], [5.907, 8.168, 5.894], [0.126, 5.732, 2.966], [6.739, 2.178, 4.273], [10.342, 4.42, 0.305], [0.596, 0.709, 0.956], [7.761, 4.667, 2.391], [8.387, 7.78, 3.615], [1.393, 4.391, 6.077], [8.299, 10.738, 6.126], [8.13, 8.209, 8.558], [6.596, 4.992, 9.915], [1.241, 7.388, 7.627], [2.199, 9.785, 5.449], [5.377, 7.046, 1.838]], "O": [[8.853, 10.39, 8.168], [6.064, 10.329, 5.255], [5.796, 5.027, 1.533], [9.11, 5.762, 3.958], [4.885, 2.157, 4.874], [4.01, 6.445, 3.034], [4.835, 6.425, 5.793], [0.383, 9.376, 1.304], [5.564, 3.163, 10.584], [5.429, 6.707, 10.543], [8.916, 4.417, 6.755], [0.076, 6.416, 0.956], [3.689, 2.907, 2.0], [9.727, 4.132, 2.281], [6.938, 3.92, 8.362], [2.643, 5.935, 6.692], [10.054, 1.034, 6.178], [3.239, 7.373, 8.609], [7.23, 4.114, 4.442], [2.575, 3.343, 4.306], [8.221, 9.275, 1.991], [3.935, 8.79, 5.561], [1.474, 4.451, 1.969], [8.581, 1.337, 4.231], [0.656, 10.369, 4.173], [2.318, 8.539, 3.569], [0.336, 2.56, 10.743], [7.909, 6.224, 8.793], [7.519, 8.993, 6.806], [2.526, 1.003, 5.528], [7.28, 1.736, 6.372], [1.347, 7.962, 5.772], [0.243, 5.699, 6.939], [5.009, 0.534, 0.52], [1.471, 5.663, 4.394], [3.487, 9.982, 9.387], [10.429, 5.064, 9.327], [1.687, 9.687, 7.467], [8.226, 4.554, 0.306], [1.102, 0.491, 9.551], [7.407, 6.695, 2.216], [9.321, 2.147, 8.556], [4.502, 4.8, 8.45], [9.227, 8.34, 10.36], [7.488, 6.904, 5.33], [0.714, 3.025, 7.557], [7.022, 1.182, 9.198], [1.245, 1.937, 2.617], [9.926, 7.541, 7.897], [6.812, 9.149, 9.972], [2.706, 2.915, 9.295], [4.283, 10.453, 2.993], [8.693, 9.639, 4.446], [3.266, 3.284, 6.678], [6.706, 0.356, 2.961], [10.397, 7.734, 3.262], [2.477, 0.061, 1.148], [4.92, 2.066, 8.289], [4.421, 8.807, 0.949], [1.131, 8.553, 9.63], [5.649, 7.644, 7.898], [9.018, 0.3, 10.693], [10.71, 3.282, 5.117], [6.696, 2.856, 2.353], [9.911, 0.724, 2.344], [6.054, 8.474, 3.53]], "Si": [[2.271, 3.218, 2.638], [1.901, 9.924, 9.059], [5.702, 10.09, 3.682], [3.991, 10.383, 1.36], [8.666, 0.828, 9.196], [3.387, 2.317, 5.319], [3.838, 3.334, 8.264]]}}, "run_times": ["melt and quench on the learned potential PET-MAD-S 1.6 (with VASP's single points, to correct its pressure), 6 runs (102 atoms): 6,188 to 7,938 s each on 4 vCPUs (AMD EPYC).", "r²SCAN+rVV10 relaxation in VASP, 6 runs (102 atoms): 309 to 886 s each on 16 vCPUs (AMD EPYC).", "r²SCAN response to a field in VASP, 4 runs (102 atoms): 1,476 to 1,637 s each on 16 vCPUs (AMD EPYC).", "r²SCAN+rVV10 force constants in VASP, 4 runs (102 atoms): 481 to 550 s each on 16 vCPUs (AMD EPYC, Intel Xeon).", "r²SCAN+rVV10 elastic constants in VASP, 6 runs (102 atoms): 950 to 1,512 s each on 16 vCPUs (AMD EPYC).", "HSE06 levels in VASP, 4 runs (102 atoms): 191 to 254 s each on 16 vCPUs (AMD EPYC).", "r²SCAN optical spectrum in VASP, 4 runs (102 atoms): 358 to 960 s each on 16 vCPUs (AMD EPYC, Intel Xeon)."]}